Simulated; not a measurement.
{"formula": "MgNiCo5O12", "space_group": "P1", "property": "orbital make-up of the electronic states", "method": {"name": "r²SCAN+U+rVV10 (U = 2.4 eV on Ni and 2.3 eV on Co), with Löwdin's projections of the states", "program": "our DFT code", "known_error": "In our tests on eleven compounds of Cr to Ni, VASP's U, which acts on other orbitals than our DFT code's, gave the d states 1 to 9 points more of the valence edge, in one made the lowest empty state another band's, and moved the d states' centre up by up to 0.4 eV and the anion's p down by up to 0.6 in the five where those were compared, while another choice of orbitals often changes a share by 10 to 60% of itself."}, "notes": ["Our DFT code projects the states on free atoms' orbitals, made orthogonal by Löwdin's method, and our own script averages over energy, so counts and shares are approximate.", "A shell's centre is the mean energy of the middle 80% of its filled states, over all its element's atoms, and its marks are the means around their 10% and 90% points. Its count includes its share of the bonds, so a formally empty shell has one too.", "What a shell has below the lowest energy that is counted, as in the 2s bands of N, O and F, is left out, so its count can be short.", "Energies are from the valence-band top, and states are counted down to −12 eV. A shell may have gaps between its marks, so its centre is a mean and needn't be a level. Weight in a distant band can pull a mark far out, and the centre too.", "The U lowers the filled states of the shell that it acts on and raises the empty ones, so these figures depend on its size.", "The shares of the highest filled and the lowest empty state are means over any states that are degenerate with them. Those within 0.3 eV can differ, since a flatter band nearby can outweigh that state.", "The rest of the states lies in shells that aren't named, such as most elements' outer s, or in no orbital, as between the atoms. Most metals' empty p shells aren't projected on, so their neighbours' counts and shares take in part of that weight.", "The remaining notes are on the crystal's structure and ground state.", "In our tests on oxides, the gap in r²SCAN with a U missed measured ones by 0.5 eV on average, and was about as often too wide as too narrow.", "r²SCAN+U+rVV10 can choose the wrong magnetic order, or give one to a crystal that really has none."], "caution": "The crystal's structure or ground state is in some doubt; see the notes after the results.", "values": {"filled_shells": {"Ni 3d": {"electrons_per_atom": 8.0, "centre_eV": -3.7, "lower_mark_eV": -6.0, "upper_mark_eV": -1.4}, "Co 3d": {"electrons_per_atom": 7.0, "centre_eV": -2.9, "lower_mark_eV": -5.9, "upper_mark_eV": -0.4}, "O 2p": {"electrons_per_atom": 4.9, "centre_eV": -3.22, "lower_mark_eV": -5.9, "upper_mark_eV": -0.7}}, "shares_within_0.3_eV_of_the_valence_band_top_percent": {"O 2p": 51, "Co 3d": 45, "Ni 3d": 3, "the rest": 2}, "shares_within_0.3_eV_of_the_conduction_band_bottom_percent": {"Co 3d": 72, "O 2p": 21, "Ni 3d": 5, "the rest": 2}, "shares_of_the_highest_filled_state_percent": {"O 2p": 57, "Co 3d": 37, "Ni 3d": 4, "the rest": 2}, "shares_of_the_lowest_empty_state_percent": {"Co 3d": 86, "O 2p": 13, "the rest": 1}}, "structure": {"cell": {"a": 4.825, "b": 4.826, "c": 9.331, "alpha": 85.14, "beta": 80.11, "gamma": 60}, "sites": [["Mg", "1a", 0.0889, -0.1592, 0.0021], ["Ni", "1a", 0.1809, 0.8394, 0.7259], ["Co", "1a", 0.0018, 0.1722, 0.2628], ["Co", "1a", 0.3357, 0.5032, 0.2659], ["Co", "1a", 0.5101, 0.1728, 0.7386], ["Co", "1a", 0.6658, 0.8381, 0.2659], ["Co", "1a", 0.844, 0.5061, 0.7367], ["O", "1a", 0.0385, 0.5167, 0.1531], ["O", "1a", -0.0322, 0.8362, 0.3649], ["O", "1a", 0.1394, 0.1588, 0.8436], ["O", "1a", 0.2085, 0.4998, 0.6334], ["O", "1a", 0.3656, 0.8333, 0.1539], ["O", "1a", 0.305, 0.1706, 0.3638], ["O", "1a", 0.4608, 0.5231, 0.8434], ["O", "1a", 0.5546, 0.8357, 0.6334], ["O", "1a", 0.6312, 0.5076, 0.3638], ["O", "1a", 0.7107, 0.1606, 0.1539], ["O", "1a", 0.8726, 0.1817, 0.6331], ["O", "1a", 0.8252, 0.8373, 0.8434]], "relaxed_in": "r²SCAN+U+rVV10 (U = 2.4 eV on Ni and 2.3 eV on Co)", "starting_structure": "a calculated one from the Materials Project"}, "ground_state": {"method": "r²SCAN+U+rVV10", "program": "our DFT code", "energy_above_hull_meV_per_atom": 136, "magnetic_order": "antiferromagnetic"}, "notes_on_the_results": {"notes": ["The remaining notes are on the crystal's structure and ground state.", "The crystal's relaxation moved far from the starting structure.", "The crystal's structure is within 0.1 Å of space group Cm.", "The electrons with a U may settle in several states, and this is the lowest that a search found in this cell."]}, "run_times": {"this_property": ["Our DFT code, r²SCAN+U+rVV10 single point with density of states (38 atoms, 45 k-points, 504-point k-mesh for the density of states, spin-polarised): 11 min on 16 vCPUs (Intel Xeon)."]}}